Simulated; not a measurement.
{"formula": "TiNbO4", "space_group": "C2/m", "property": "effective masses", "method": {"name": "r²SCAN+U without spin–orbit coupling or phonons, as the bare bands' conductivity masses, averaged over each edge's carriers at 300 K", "program": "The DFT code and BoltzTraP2 26.3.1"}, "notes": ["A carrier's mass is the harmonic mean over directions.", "The distance to the next band is the least at one k-point, among the states within 0.1 eV of the edge.", "The masses are averaged over magnetic domains.", "The moments are held in their order, which a real crystal may have lost at 300 K. Another order, even of nearly the same energy, can halve or double a heavy mass.", "These masses can depend strongly on the U, and with the same U two codes differed by a quarter in one of our tests. Real carriers in such a crystal may hop as small polarons, which are left out.", "The remaining notes are on the crystal's structure and ground state.", "r²SCAN+U can choose the wrong magnetic order, or give one to a crystal that really has none.", "A U can give moments to a compound with one d electron that really has none, as it does the metal SrVO₃, and VO₂, whose ions really pair."], "caution": "Some of these results are doubtful; see the notes after them.", "values": {"electron_mass_mₑ": 2.0, "electron_masses_by_direction_mₑ": {"along b": 0.99, "at 6° from a": 3.9, "at 6° from the normal to the ab plane": 4.8}, "electron_density_of_states_mass_mₑ": 2.5, "effective_density_of_conduction_states_at_300_K_per_cm3": 9.9e+19, "distance_to_the_next_conduction_band_of_its_spin_eV": 0.14, "hole_mass_mₑ": 5.9, "hole_masses_by_direction_mₑ": {"at 2° from c": 3.5, "along b": 5.7, "at 2° from the normal to the bc plane": 19}, "hole_density_of_states_mass_mₑ": 7.5, "effective_density_of_valence_states_at_300_K_per_cm3": 5.1e+20, "distance_to_the_next_valence_band_of_its_spin_eV": 0.12}, "structure": {"cell": {"a": 12.516, "b": 3.92, "c": 6.696, "beta": 106.3}, "sites": [["Ti", "4i", 0.202, 0, 0.3055], ["Nb", "4i", 0.1031, 0, 0.7236], ["O", "4i", 0.0536, 0, 0.362], ["O", "4i", 0.1375, 0, 0.0056], ["O", "4i", 0.2524, 0, 0.6403], ["O", "4i", 0.3688, 0, 0.3023]], "relaxed_in": "r²SCAN+U (U = 1.4 eV on Ti)", "starting_structure": "a calculated one from the Alexandria database"}, "ground_state": {"method": "r²SCAN+U", "program": "dft", "energy_above_hull_meV_per_atom": 0, "magnetic_order": "antiferromagnetic"}, "notes_on_the_results": {"notes": ["The gap of these bands, 0.80 eV, is well under HSE06's, 1.48, but HSE06 can overstate the gaps of such compounds, so either may be the nearer.", "The magnetic cell is twice as large as the crystal's primitive cell. That folds the bands, so the next band can be the same one, brought from another wavevector."], "on_the_method": {"known_error": "We have no test on magnets or on bands as narrow as its holes', whose masses depend strongly on the functional and the U, and whose real carriers often hop as small polarons."}}, "run_times": {"this_property": ["r²SCAN+U single point with band energies, 6 runs (24 atoms, 144 k-points, spin-polarised): from 21 s (bands at 1 k-point) to 63 s (bands at 320 k-points) on 16 vCPUs (AMD EPYC), summing to 4.8 min.", "BoltzTraP2, band interpolation and Boltzmann transport (24 atoms, 12 bands, 621 irreducible k-points): 10 s on 4 vCPUs (Intel Xeon).", "Together these used 77 vCPU-minutes."]}}